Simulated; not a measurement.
{"formula": "CaCu2GeS4", "space_group": "I-42m", "property": "band gap under pressure", "method": {"name": "r²SCAN, from cells of slightly less and more volume with the shape and atoms relaxed, at 0 K", "program": "dft", "known_error": "In our tests of r²SCAN on nine mostly stiff crystals without moments, the gap's dE/d ln V was on average 1.0 eV from the measured one and its dE/dP 7 meV per GPa, though a soft crystal's error per GPa can be many times that."}, "notes": ["The remaining notes are on the crystal's structure and ground state.", "r²SCAN puts Cu's and Ag's filled d levels too high, so such a compound's gap is typically 0.6 to 1.1 eV too narrow, and can close."], "caution": "Some of these results are doubtful; see the notes after them.", "values": {"gap_slope_with_pressure_meV_per_GPa": null, "gap_slope_with_log_volume_eV": null, "least_direct_gap_slope_with_log_volume_eV": -5.65, "hydrostatic_bulk_modulus_GPa": 57.2}, "structure": {"cell": {"a": 5.884, "c": 9.432}, "sites": [["Ca", "2a", 0, 0, 0], ["Cu", "4d", 0, 0.5, 0.25], ["Ge", "2b", 0, 0, 0.5], ["S", "8i", 0.2134, 0.2134, 0.3579]], "relaxed_in": "r²SCAN", "starting_structure": "a calculated one from the Alexandria database"}, "ground_state": {"method": "r²SCAN", "program": "dft", "energy_above_hull_meV_per_atom": 65, "band_gap_eV": 1.61, "magnetic_order": "none"}, "notes_on_the_results": {"notes": ["With 2% less and more volume (steps of 0.02 in ln V), and the shape and atoms relaxed, the pressure changes by +1.15 and −1.14 GPa, which is a bulk modulus of 57.2 GPa. Each 1% of volume changes a by −0.04% and c by 1.08%.", "The r²SCAN gap changes by −47 meV when squeezed and by −86 meV when stretched. Those make no single slope, as the bottom of the conduction bands moves to another k-point when stretched. The squeezed side alone gives a dE/d ln V of 2.36 eV and the stretched side −4.28, and neither counts as a result.", "The least direct gap changes by +117 meV when squeezed and by −109 meV when stretched, so its dE/d ln V is −5.65 eV and its dE/dP is 98.8 meV per GPa."]}, "run_times": {"this_property": ["r²SCAN relaxation in a fixed cell, 7 runs (8 atoms, 245 k-points): from 14 s (1 step) to 27 s (3 steps) on 4 vCPUs (AMD EPYC), summing to 2.1 min.", "r²SCAN single point with band energies, 3 runs (8 atoms, 75 k-points): from 13 s to 14 s (both of those: bands at 38 k-points) on 4 vCPUs (AMD EPYC), summing to 40 s.", "Together these used 11 vCPU-minutes."]}}